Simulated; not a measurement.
{"material": "TeO₂ on MoTe₂", "family": "stacked monolayers of unlike semiconductors", "design": {"first": "MoTe2", "second": "TeO2"}, "what": "The band offsets of one monolayer on another. The barrier for an electron is the second sheet's conduction edge less the first's, and for a hole the first's valence edge less the second's. Where a sheet's two faces are of different elements, the one named last faces the other sheet. A polar sheet's free structure may be given either way up. No sheet's stability was tested. Structures are Cartesian, in Å.", "method": "Each free sheet is relaxed in r²SCAN+rVV10 within its structure type, after a rough relaxation in PBEsol. Its band edges against the vacuum are HSE06's, with r²SCAN's shift by spin–orbit coupling. A slightly strained common cell, relaxed in r²SCAN+rVV10, adds the dipole that joining makes. It stands for a twisted or incommensurate stack, on which the spacing and binding depend. The sheets' mixing of states and screening of each other are left out, as are excitons, and an alloy is one ordered cell. All is in VASP, without spin polarisation.", "check_against_measurements": {"summary": "No barrier for electrons was scored against a measurement in this family. Five between dichalcogenides of Mo, W or Pt were missed by 0.07 eV on average (Baranowski 2017, Li 2021, Catanzaro 2023, Zhao 2024, Zhang 2025). The one that was found for another sheet, from MoS₂ into BN, is converted from two measurements for holes that disagree (Xing 2020, Huberich 2026), and the calculation is 1.3 eV under their mean. The barrier for holes failed its check, mostly through doubtful measurements that it missed by up to 2.8 eV, as from WSe₂ into SnS₂ (Zribi 2019). It was 0.4 to 0.5 eV too small into BN from three dichalcogenides (Ulstrup 2019, Sushko 2020, Magorrian 2022), and 0.4 too large from MoSe₂ into PbI₂ (Xiao 2020). From WS₂ into GaS it is 0.97 eV, against 0.58 for stoichiometric GaS and 0.92 for a sulphur-poor film (Lu 2021). The least change below is a guess from those misses. No binding energy was checked.", "properties": {"barrier for electrons": {"bar": "unchecked", "least_change_taken_as_resolved": "0.6 eV"}}, "failed": {"barrier for holes": "an error in a change of 1.12 eV, against a bar of 0.35 and 1.07 for predicting no change, mostly through three doubtful measurements among nine"}}, "first": {"name": "MoTe2", "formula": "MoTe2", "structure_type": "trigonal prisms, like MoS₂", "edges_against_the_facing_vacuum_eV": {"r2SCAN": {"valence": -5.036, "conduction": -3.867}, "HSE06": {"valence": -5.216, "conduction": -3.713}, "HSE06_with_spin_orbit_shift": {"valence": -5.084, "conduction": -3.716}}, "edges_in_this_cell's_zone": ["K", "K"], "gap_eV": 1.367, "least_direct_gap_eV": 1.367, "vacuum_rise_from_far_to_facing_side_eV": 0.0, "before_relaxing": {"symbols": ["Te", "Mo", "Te"], "cell": [[3.5894, 0.0, 0.0], [-1.7947, 3.108512, 0.0], [0.0, 0.0, 17.58497]], "positions": [[0.0, 2.072341, 7.0], [0.0, 0.0, 8.792485], [0.0, 2.072341, 10.58497]]}, "relaxed": {"symbols": ["Te", "Mo", "Te"], "cell": [[3.542262, 0.0, 0.0], [-1.771131, 3.067689, 0.0], [0.0, 0.0, 17.591053]], "positions": [[-0.0, 2.045126, 7.0], [-0.0, 0.0, 8.795526], [-0.0, 2.045126, 10.591053]]}}, "second": {"name": "TeO2", "formula": "TeO2", "structure_type": "as in tellurite", "edges_against_the_facing_vacuum_eV": {"r2SCAN": {"valence": -6.157, "conduction": -3.107}, "HSE06": {"valence": -6.6, "conduction": -2.851}, "HSE06_with_spin_orbit_shift": {"valence": -6.601, "conduction": -2.936}}, "edges_in_this_cell's_zone": ["Γ", "Γ"], "gap_eV": 3.665, "least_direct_gap_eV": 3.665, "vacuum_rise_from_far_to_facing_side_eV": -0.0, "before_relaxing": {"symbols": ["Te", "Te", "O", "O", "O", "O", "O", "O", "Te", "Te", "O", "O"], "cell": [[5.464, 0.0, 0.0], [0.0, 5.607, 0.0], [0.0, 0.0, 18.18818]], "positions": [[5.324668, 4.923507, 10.516627], [0.139332, 0.683493, 7.671553], [4.715432, 4.608954, 8.769145], [4.250992, 3.285702, 11.18818], [0.748568, 0.998046, 9.419035], [3.945008, 0.482202, 11.18818], [1.518992, 5.124798, 7.0], [1.213008, 2.321298, 7.0], [2.871332, 2.120007, 10.516627], [2.592668, 3.486993, 7.671553], [1.983432, 3.801546, 9.419035], [3.480568, 1.805454, 8.769145]]}, "relaxed": {"symbols": ["Te", "Te", "O", "O", "O", "O", "O", "O", "Te", "Te", "O", "O"], "cell": [[5.192909, 0.0, 0.0], [0.0, 5.571095, 0.0], [0.0, 0.0, 17.974703]], "positions": [[5.083525, 4.874988, 10.424034], [0.109384, 0.696107, 7.550669], [4.474066, 4.613458, 8.643875], [4.180796, 3.175455, 10.974703], [0.718843, 0.957636, 9.330829], [3.608567, 0.389907, 10.974703], [1.584341, 5.181187, 7.0], [1.012113, 2.39564, 7.0], [2.705839, 2.08944, 10.424034], [2.48707, 3.481654, 7.550669], [1.877612, 3.743184, 9.330829], [3.315297, 1.827911, 8.643875]]}}, "alignment": "type I, with both carriers lowest in MoTe₂", "barriers_from_first_into_second_eV": {"electron": 0.73, "hole": 1.568}, "stack": {"principal_strains": [[0.0075, -0.0081], [0.0083, -0.0073]], "spacing_A": 3.356, "rigid_binding_meV_per_A2": 15.93, "rise_of_second_sheet_by_the_dipole_eV": -0.051, "before_relaxing": {"symbols": ["Te", "Mo", "Te", "Te", "Mo", "Te", "Te", "Mo", "Te", "Te", "Mo", "Te", "Te", "Mo", "Te", "Te", "Mo", "Te", "Te", "Mo", "Te", "Te", "Mo", "Te", "Te", "Mo", "Te", "Te", "Mo", "Te", "Te", "Mo", "Te", "Te", "Mo", "Te", "Te", "Mo", "Te", "Te", "Mo", "Te", "Te", "Mo", "Te", "Te", "Mo", "Te", "Te", "Te", "O", "O", "O", "O", "O", "O", "Te", "Te", "O", "O", "Te", "Te", "O", "O", "O", "O", "O", "O", "Te", "Te", "O", "O", "Te", "Te", "O", "O", "O", "O", "O", "O", "Te", "Te", "O", "O", "Te", "Te", "O", "O", "O", "O", "O", "O", "Te", "Te", "O", "O", "Te", "Te", "O", "O", "O", "O", "O", "O", "Te", "Te", "O", "O", "Te", "Te", "O", "O", "O", "O", "O", "O", "Te", "Te", "O", "O"], "cell": [[12.281819, 0.0, 0.0], [6.358368, 14.146446, 0.0], [0.0, 0.0, 24.706756]], "positions": [[14.491882, 10.609834, 7.0], [15.542549, 12.37814, 8.795526], [14.491882, 10.609834, 10.591053], [14.437518, 7.073223, 7.0], [15.488185, 8.841529, 8.795526], [14.437518, 7.073223, 10.591053], [11.394245, 8.841529, 7.0], [12.444913, 10.609834, 8.795526], [11.394245, 8.841529, 10.591053], [11.339881, 5.304917, 7.0], [12.390548, 7.073223, 8.795526], [11.339881, 5.304917, 10.591053], [11.285516, 1.768306, 7.0], [12.336183, 3.536611, 8.795526], [11.285516, 1.768306, 10.591053], [8.350973, 10.609834, 7.0], [9.40164, 12.37814, 8.795526], [8.350973, 10.609834, 10.591053], [8.296608, 7.073223, 7.0], [9.347276, 8.841529, 8.795526], [8.296608, 7.073223, 10.591053], [8.242244, 3.536611, 7.0], [9.292911, 5.304917, 8.795526], [8.242244, 3.536611, 10.591053], [8.187879, -0.0, 7.0], [9.238546, 1.768306, 8.795526], [8.187879, -0.0, 10.591053], [5.253336, 8.841529, 7.0], [6.304003, 10.609834, 8.795526], [5.253336, 8.841529, 10.591053], [5.198971, 5.304917, 7.0], [6.249639, 7.073223, 8.795526], [5.198971, 5.304917, 10.591053], [5.144607, 1.768306, 7.0], [6.195274, 3.536611, 8.795526], [5.144607, 1.768306, 10.591053], [11.44861, 12.37814, 7.0], [6.140909, 0.0, 8.795526], [11.44861, 12.37814, 10.591053], [2.101334, 3.536611, 7.0], [3.152002, 5.304917, 8.795526], [2.101334, 3.536611, 10.591053], [2.04697, -0.0, 7.0], [3.097637, 1.768306, 8.795526], [2.04697, -0.0, 10.591053], [17.589519, 12.37814, 7.0], [0.0, 0.0, 8.795526], [17.589519, 12.37814, 10.591053], [14.121027, 5.279409, 14.282722], [12.339797, 11.564778, 17.156087], [14.131242, 5.943517, 16.062881], [12.939392, 6.818401, 13.732053], [12.32958, 10.90067, 15.375927], [10.632352, 8.516891, 13.732053], [15.828471, 8.327297, 17.706756], [13.521432, 10.025786, 17.706756], [12.550874, 8.617365, 14.282722], [13.909949, 8.226822, 17.156087], [14.397227, 8.669566, 15.375927], [12.063597, 8.174621, 16.062881], [6.920389, 2.921668, 14.282722], [5.13916, 9.207037, 17.156087], [6.930605, 3.585776, 16.062881], [5.738754, 4.46066, 13.732053], [5.128943, 8.542929, 15.375927], [3.431715, 6.15915, 13.732053], [8.627833, 5.969556, 17.706756], [6.320795, 7.668045, 17.706756], [5.350237, 6.259624, 14.282722], [6.709311, 5.869081, 17.156087], [7.196589, 6.311825, 15.375927], [4.86296, 5.81688, 16.062881], [12.001571, 0.563927, 14.282722], [10.220341, 6.849296, 17.156087], [12.011787, 1.228035, 16.062881], [10.819936, 2.102919, 13.732053], [10.210125, 6.185188, 15.375927], [8.512897, 3.801409, 13.732053], [13.709015, 3.611815, 17.706756], [11.401976, 5.310304, 17.706756], [10.431418, 3.901883, 14.282722], [11.790493, 3.51134, 17.156087], [12.277771, 3.954084, 15.375927], [9.944141, 3.459139, 16.062881], [11.159301, 12.352631, 14.282722], [3.019704, 4.491555, 17.156087], [11.169517, 13.01674, 16.062881], [9.977666, 13.891624, 13.732053], [3.009487, 3.827447, 15.375927], [1.312259, 1.443668, 13.732053], [6.508378, 1.254074, 17.706756], [4.201339, 2.952563, 17.706756], [3.230781, 1.544142, 14.282722], [4.589855, 1.153599, 17.156087], [5.077134, 1.596343, 15.375927], [2.743504, 1.101398, 16.062881], [16.240483, 9.99489, 14.282722], [8.100885, 2.133814, 17.156087], [16.250698, 10.658999, 16.062881], [15.058848, 11.533883, 13.732053], [8.090669, 1.469706, 15.375927], [12.751808, 13.232373, 13.732053], [17.947927, 13.042779, 17.706756], [9.28252, 0.594822, 17.706756], [14.67033, 13.332847, 14.282722], [16.029404, 12.942304, 17.156087], [16.516683, 13.385048, 15.375927], [14.183053, 12.890103, 16.062881], [9.039845, 7.637149, 14.282722], [7.258616, 13.922519, 17.156087], [9.050061, 8.301258, 16.062881], [7.85821, 9.176142, 13.732053], [7.248399, 13.258411, 15.375927], [5.551171, 10.874632, 13.732053], [10.747289, 10.685038, 17.706756], [8.440251, 12.383527, 17.706756], [7.469693, 10.975106, 14.282722], [8.828767, 10.584563, 17.156087], [9.316045, 11.027307, 15.375927], [6.982416, 10.532362, 16.062881]]}, "relaxed": {"symbols": ["Te", "Mo", "Te", "Te", "Mo", "Te", "Te", "Mo", "Te", "Te", "Mo", "Te", "Te", "Mo", "Te", "Te", "Mo", "Te", "Te", "Mo", "Te", "Te", "Mo", "Te", "Te", "Mo", "Te", "Te", "Mo", "Te", "Te", "Mo", "Te", "Te", "Mo", "Te", "Te", "Mo", "Te", "Te", "Mo", "Te", "Te", "Mo", "Te", "Te", "Mo", "Te", "Te", "Te", "O", "O", "O", "O", "O", "O", "Te", "Te", "O", "O", "Te", "Te", "O", "O", "O", "O", "O", "O", "Te", "Te", "O", "O", "Te", "Te", "O", "O", "O", "O", "O", "O", "Te", "Te", "O", "O", "Te", "Te", "O", "O", "O", "O", "O", "O", "Te", "Te", "O", "O", "Te", "Te", "O", "O", "O", "O", "O", "O", "Te", "Te", "O", "O", "Te", "Te", "O", "O", "O", "O", "O", "O", "Te", "Te", "O", "O"], "cell": [[12.281819, 0.0, 0.0], [6.358368, 14.146446, 0.0], [0.0, 0.0, 24.920827]], "positions": [[14.495221, 10.612894, 7.001955], [15.543783, 12.370961, 8.805415], [14.487532, 10.603763, 10.597268], [14.436932, 7.075432, 7.001115], [15.490044, 8.83487, 8.797215], [14.438201, 7.080236, 10.600051], [11.39181, 8.842101, 7.003761], [12.448255, 10.605589, 8.792375], [11.405495, 8.847533, 10.591585], [11.340237, 5.306266, 7.006574], [12.39459, 7.068282, 8.80007], [11.340915, 5.308762, 10.604193], [11.287969, 1.772751, 7.0], [12.338479, 3.532338, 8.803356], [11.288398, 1.764236, 10.587313], [8.347648, 10.610199, 7.009831], [9.401927, 12.375783, 8.797345], [8.35509, 10.61873, 10.599817], [8.298098, 7.07685, 7.007775], [9.34952, 8.836935, 8.807201], [8.293945, 7.071548, 10.599724], [8.240505, 3.540103, 7.002487], [9.29448, 5.299455, 8.801712], [8.239757, 3.533247, 10.58775], [8.185304, -0.001174, 7.007522], [9.241249, 1.761998, 8.794071], [8.190124, 0.004884, 10.597888], [5.255766, 8.846917, 7.006293], [6.302149, 10.606556, 8.810624], [5.249214, 8.841281, 10.606792], [5.197299, 5.308937, 7.00369], [6.249834, 7.071414, 8.800292], [5.19481, 5.312444, 10.591912], [5.141625, 1.769012, 7.00949], [6.19251, 3.532504, 8.799867], [5.144644, 1.772024, 10.609242], [11.449449, 12.384561, 7.003044], [6.14042, -0.003473, 8.807526], [11.446075, 12.37532, 10.592141], [2.102119, 3.536881, 7.00948], [3.150824, 5.304006, 8.800605], [2.102379, 3.542129, 10.605649], [2.049935, 0.00507, 7.001729], [3.097696, 1.761666, 8.809087], [2.040509, -0.005279, 10.600464], [17.587347, 12.375913, 7.006217], [0.002613, -0.006985, 8.792365], [17.588872, 12.388512, 10.606183], [14.107332, 5.278272, 14.499385], [12.35122, 11.563557, 17.357754], [14.14539, 5.94174, 16.279662], [12.927225, 6.814157, 13.955567], [12.317009, 10.898785, 15.57746], [10.627621, 8.520206, 13.956099], [15.825747, 8.323021, 17.917568], [13.526012, 10.030067, 17.908278], [12.553461, 8.614642, 14.487059], [13.904109, 8.23361, 17.371283], [14.399616, 8.674097, 15.589123], [12.060695, 8.171525, 16.268874], [6.911415, 2.916349, 14.507122], [5.148749, 9.205675, 17.355615], [6.942643, 3.581446, 16.287666], [5.736623, 4.447664, 13.962239], [5.112772, 8.541491, 15.573977], [3.435485, 6.158697, 13.93898], [8.623327, 5.967324, 17.919555], [6.323435, 7.671729, 17.906488], [5.359506, 6.252204, 14.483546], [6.702714, 5.874736, 17.373394], [7.198329, 6.315065, 15.591298], [4.859757, 5.814199, 16.264613], [11.988593, 0.56311, 14.5014], [10.231172, 6.848118, 17.362087], [12.028105, 1.226656, 16.281272], [10.805026, 2.099484, 13.978364], [10.197592, 6.183186, 15.583459], [8.517258, 3.817093, 13.974453], [13.70893, 3.610672, 17.919942], [11.406499, 5.313875, 17.911301], [10.439169, 3.90405, 14.500456], [11.785821, 3.517415, 17.376768], [12.28247, 3.959676, 15.594333], [9.94524, 3.458031, 16.282507], [11.148763, 12.351329, 14.498068], [3.031752, 4.489918, 17.355922], [11.185311, 13.015334, 16.279576], [9.975066, 13.888357, 13.951161], [2.993393, 3.82585, 15.574401], [1.311091, 1.452603, 13.941178], [6.504481, 1.24902, 17.918367], [4.205504, 2.956034, 17.906254], [3.236771, 1.542093, 14.482184], [4.584194, 1.159557, 17.369165], [5.081194, 1.603176, 15.587246], [2.74231, 1.097809, 16.263583], [16.228, 9.991694, 14.497687], [8.110535, 2.133576, 17.363923], [16.265221, 10.655805, 16.278468], [15.061835, 11.53866, 13.957888], [8.077038, 1.471125, 15.582544], [12.756402, 13.236399, 13.940574], [17.946009, 13.040989, 17.920827], [9.286271, 0.598395, 17.908706], [14.679325, 13.334536, 14.492611], [16.025155, 12.947955, 17.37511], [16.52384, 13.389205, 15.594993], [14.181178, 12.885152, 16.272948], [9.022576, 7.633363, 14.50846], [7.269117, 13.922544, 17.357958], [9.064768, 8.299859, 16.288312], [7.851391, 9.168966, 13.955335], [7.233077, 13.260042, 15.576271], [5.554367, 10.872588, 13.941009], [10.74428, 10.68308, 17.918788], [8.443075, 12.387804, 17.906526], [7.476624, 10.970468, 14.486359], [8.822928, 10.590933, 17.372175], [9.318869, 11.031248, 15.590037], [6.979723, 10.526354, 16.268362]]}}, "run_times": ["r²SCAN+rVV10 relaxation of a free sheet in VASP, on 9×9 k-points (3 atoms): 271 s on 16 vCPUs (Intel Xeon).", "r²SCAN and HSE06 bands of a free sheet in VASP, on 18×18 k-points (3 atoms): 262 s on 16 vCPUs (Intel Xeon).", "r²SCAN bands of a free sheet with spin–orbit coupling in VASP, on 36×36 k-points (3 atoms): 440 s on 16 vCPUs (Intel Xeon).", "r²SCAN+rVV10 relaxation of a free sheet in VASP, on 6×6 k-points (12 atoms): 1,991 s on 16 vCPUs (AMD EPYC).", "r²SCAN and HSE06 bands of a free sheet in VASP, on 10×8 k-points (12 atoms): 600 s on 60 vCPUs (AMD EPYC).", "r²SCAN bands of a free sheet with spin–orbit coupling in VASP, on 10×8 k-points (12 atoms): 339 s on 60 vCPUs (AMD EPYC).", "r²SCAN+rVV10 search for the stack's spacing in VASP, on 2×2 k-points (120 atoms): 1,694 s on 60 vCPUs (AMD EPYC).", "r²SCAN+rVV10 relaxation of the stack in VASP, on 2×2 k-points (120 atoms): 2,399 s on 60 vCPUs (Intel Xeon).", "r²SCAN+rVV10 energy and dipole of the stack in VASP, on 2×2 k-points (120 atoms): 1,101 s on 60 vCPUs (Intel Xeon).", "r²SCAN+rVV10 energy and dipole of the stack's lower sheet in VASP, on 2×2 k-points (48 atoms): 926 s on 60 vCPUs (AMD EPYC).", "r²SCAN+rVV10 energy and dipole of the stack's upper sheet in VASP, on 2×2 k-points (72 atoms): 443 s on 60 vCPUs (Intel Xeon)."]}